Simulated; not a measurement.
{"formula": "GaAl7N8", "space_group": "Cm", "property": "a dopant's or impurity's charge states, levels and formation energy", "of": {"defect": "interstitial B"}, "series": ["Guests between the atoms in GaAl7N8 (Cm)", "B between the atoms in different crystals"], "results": {"r²SCAN": {"method": {"name": "r²SCAN supercell at one k-point, searched from several starting structures in PBEsol, corrected for its size, and set against HSE06's band edges, with the energies of the states that are stable or nearly so from a larger supercell of 128 atoms", "program": "VASP 6.6.1 for the supercells and the alignment of the band edges, and our DFT code for the host's permittivities, gap in HSE06 and competing phases, with our own scripts for the search, the relaxations and the size correction", "known_error": "As it's run here, against 10 measured levels of interstitials (all in Si or Ge), this method was 0.08 eV off on average, or 7% of the gap (18% at worst), where guessing mid-gap is 27% off. Any that it didn't find in the gap (2) count as at its edge. That passed our mark. The tests of the method as it's run here weren't blind: the calculation, and our rules for which values count, were refined after results on those cases had been seen, though nothing was fitted to them. Formation energies were checked only for 8 interstitial 3d metals in Si, and were 0.43 eV (16%) from measured ones on average, and mostly too low.", "formation_energies": "They are VASP's, all lowered by 0.01 eV, which is our DFT code's difference from it on single points at a charge of +2, each with its own elements. That is because VASP's PAW files here are lighter."}, "values": {"host_band_gap_in_HSE06_eV": 5.23, "stable_charges": [3, 2, 1, 0, -1], "transition_levels": [{"charges": "+3/+2", "above_valence_band_eV": 2.33, "below_conduction_band_eV": 2.9}, {"charges": "+2/+1", "above_valence_band_eV": 2.93, "below_conduction_band_eV": 2.3}, {"charges": "+1/0", "above_valence_band_eV": 3.52, "below_conduction_band_eV": 1.7}, {"charges": "0/-1", "above_valence_band_eV": 4.08, "below_conduction_band_eV": 1.15}], "formation_energy_with_fermi_level_at_valence_band_top_eV": {"+3": -1.24, "+2": 1.09, "+1": 4.02, "0": 7.54, "-1": 11.62, "-2": 16.93, "-3": 22.72}, "formation_energy_with_fermi_level_in_mid_gap_eV": 6.32, "growth_for_these_energies": {"favours_the_defect": "most", "chemical_potentials_from_elements_at_0_K_eV": {"B": -1.45}, "in_equilibrium_with": ["elemental Ga", "solid GaN from the Materials Project", "solid BN from the Materials Project"]}, "unpaired_electrons": {"+3": 0, "+2": 1, "+1": 0, "0": 1, "-1": 0}, "capture_of_a_carrier": {"charge_before": 3, "captures": "electron", "zero_phonon_line_eV": 2.9, "relaxation_energy_eV": 1.06, "mean_phonon_energy_meV": 71, "huang_rhys_factor": 15.0, "classical_barrier_to_nonradiative_capture_eV": 0.8, "emission_peak_if_radiative_eV": 1.84, "emission_width_at_300_K_eV": 0.69}}, "bader_charges": {"method": "Bader's partition of r²SCAN's density in our DFT code, on VASP's structures and spins, in units of e. They are usually much smaller than formal charges.", "by_the_cell's_charge": {"+3": {"guest": 2.18, "nearest_neighbours": [{"element": "N", "count": 3, "mean_charge": -2.37, "in_the_perfect_crystal": -2.29}]}, "+2": {"guest": 1.47, "nearest_neighbours": [{"element": "N", "count": 3, "mean_charge": -2.36, "in_the_perfect_crystal": -2.29}]}, "+1": {"guest": 0.65, "nearest_neighbours": [{"element": "N", "count": 3, "mean_charge": -2.33, "in_the_perfect_crystal": -2.29}]}, "0": {"guest": 0.18, "nearest_neighbours": [{"element": "N", "count": 1, "mean_charge": -2.4, "in_the_perfect_crystal": -2.29}]}, "−1": {"guest": -0.17, "nearest_neighbours": [{"element": "N", "count": 1, "mean_charge": -2.48, "in_the_perfect_crystal": -2.29}]}}}, "second_code": {"method": "Our DFT code repeated the stable states in r²SCAN as single points on VASP's structures and spins, with its own PAW files and its own energies of the elements. It then searched each for a lower electronic state, with the spin free and the atoms held. The structures, the band edges, any change in a larger supercell and any hydrogen-like estimate are taken from the first calculation, so those aren't checked.", "levels_above_valence_band": {"(+3/+2)": {"VASP_eV": 2.33, "dft_eV": 2.38, "difference_as_percent_of_the_gap": 1.1}, "(+2/+1)": {"VASP_eV": 2.93, "dft_eV": 2.95, "difference_as_percent_of_the_gap": 0.3}, "(+1/0)": {"VASP_eV": 3.52, "dft_eV": 3.5, "difference_as_percent_of_the_gap": -0.5}, "(0/−1)": {"VASP_eV": 4.08, "dft_eV": 4.07, "difference_as_percent_of_the_gap": -0.3}}, "formation_energy_from_the_elements_in_mid_gap": {"VASP_eV": 4.88, "dft_eV": 4.87, "difference_as_percent": -0.2}, "search_by_charge": {"+3": "It found no state more than 0.05 eV lower.", "+2": "It found no state more than 0.05 eV lower.", "+1": "It found no state more than 0.05 eV lower.", "0": "It found no state more than 0.05 eV lower.", "−1": "It found no state more than 0.05 eV lower."}}, "g0w0": {"method": "Our DFT code ran G₀W₀ from r²SCAN, without spin–orbit coupling, on the host's own cell, with a k-mesh of 3×3×3, and on the defect's closed shells, with the supercell's 64 sites and one k-point. A closed shell's quasiparticle gives the level with the atoms held, and our own code corrects that for the cell's size, taking its charge as a point. VASP's energy of the relaxation that follows is added where an electron leaves, and subtracted where one arrives. A level that takes several electrons at once is the mean of its steps. These levels weren't converged in the cell's size or checked against measurements, and a d or f level can depend strongly on the functional from which G₀W₀ starts.", "host's_gap_eV": 5.96, "levels": {"(+3/+2)": {"r²SCAN's_level_as_percent_of_HSE06's_gap": 45, "G₀W₀'s_level_above_its_valence_band_eV": 2.73, "as_percent_of_its_gap": 46, "steps": [{"from_charge": 3, "to_charge": 2, "G₀W₀'s_level_with_the_atoms_held_eV": 3.72, "r²SCAN's_relaxation_energy_eV": 1.06, "change_in_a_larger_supercell_eV": 0.07}]}, "(+2/+1)": {"r²SCAN's_level_as_percent_of_HSE06's_gap": 56, "G₀W₀'s_level_above_its_valence_band_eV": 3.13, "as_percent_of_its_gap": 52, "steps": [{"from_charge": 1, "to_charge": 2, "G₀W₀'s_level_with_the_atoms_held_eV": 1.83, "r²SCAN's_relaxation_energy_eV": 1.22, "change_in_a_larger_supercell_eV": 0.07}]}, "(+1/0)": {"r²SCAN's_level_as_percent_of_HSE06's_gap": 67, "G₀W₀'s_level_above_its_valence_band_eV": 3.94, "as_percent_of_its_gap": 66, "steps": [{"from_charge": 1, "to_charge": 0, "G₀W₀'s_level_with_the_atoms_held_eV": 5.94, "r²SCAN's_relaxation_energy_eV": 2.04, "change_in_a_larger_supercell_eV": 0.04}]}, "(0/−1)": {"r²SCAN's_level_as_percent_of_HSE06's_gap": 78, "G₀W₀'s_level_above_its_valence_band_eV": 4.3, "as_percent_of_its_gap": 72, "steps": [{"from_charge": -1, "to_charge": 0, "G₀W₀'s_level_with_the_atoms_held_eV": 3.5, "r²SCAN's_relaxation_energy_eV": 0.77, "change_in_a_larger_supercell_eV": 0.03}]}}}}, "HSE06": {"method": {"name": "HSE06 supercell at one k-point, with the atoms relaxed from where r²SCAN left them after a search in PBEsol, and corrected for its size, with r²SCAN's changes of energy in a larger supercell of 128 atoms", "program": "Our DFT code, after the semilocal runs in VASP 6.6.1, with our own scripts for the search, the relaxations and the size correction", "known_error": "As it's run here, against 9 measured levels of interstitials (all in Si or Ge), this method was 0.13 eV off on average, or 12% of the gap (28% at worst), where guessing mid-gap is 26% off. Any that it didn't find in the gap (2) count as at its edge. That missed our pass mark, since it lacked over a fifth of the levels. It gave no value for 1 more. The tests of the method as it's run here weren't blind: the calculation, and our rules for which values count, were refined after results on those cases had been seen, though nothing was fitted to them."}, "values": {"host_band_gap_eV": 5.23, "stable_charges": [3, 2, 1, 0, -1], "transition_levels": [{"charges": "+3/+2", "above_valence_band_eV": 2.41, "below_conduction_band_eV": 2.82}, {"charges": "+2/+1", "above_valence_band_eV": 2.81, "below_conduction_band_eV": 2.42}, {"charges": "+1/0", "above_valence_band_eV": 3.62, "below_conduction_band_eV": 1.61}, {"charges": "0/-1", "above_valence_band_eV": 3.93, "below_conduction_band_eV": 1.3}], "capture_of_a_carrier": {"charge_before": 1, "captures": "hole", "zero_phonon_line_eV": 2.81, "relaxation_energy_eV": 1.25, "mean_phonon_energy_meV": 89, "huang_rhys_factor": 14.0, "classical_barrier_to_nonradiative_capture_eV": 0.48, "emission_peak_if_radiative_eV": 1.56, "emission_width_at_300_K_eV": 0.81}}}, "DD-RSH-CAM": {"method": {"name": "DD-RSH-CAM supercell at one k-point, with the atoms relaxed from where r²SCAN left them after a search in PBEsol, and corrected for its size, with r²SCAN's changes of energy in a larger supercell of 128 atoms", "program": "Our DFT code, after the semilocal runs in VASP 6.6.1, with our own scripts for the search, the relaxations and the size correction", "known_error": "As it's run here, against 9 measured levels of interstitials (all in Si or Ge), this method was 0.23 eV off on average, or 20% of the gap (54% at worst), and mostly too high, where guessing mid-gap is 26% off. Any that it didn't find in the gap (2) count as at its edge. That missed our pass mark, since it lacked over a fifth of the levels. It gave no value for 1 more. The tests of the method as it's run here weren't blind: the calculation, and our rules for which values count, were refined after results on those cases had been seen, though nothing was fitted to them."}, "values": {"host_band_gap_eV": 5.99, "stable_charges": [3, 2, 1, 0, -1, -2], "transition_levels": [{"charges": "+3/+2", "above_valence_band_eV": 3.03, "below_conduction_band_eV": 2.96}, {"charges": "+2/+1", "above_valence_band_eV": 3.43, "below_conduction_band_eV": 2.55}, {"charges": "+1/0", "above_valence_band_eV": 4.16, "below_conduction_band_eV": 1.82}, {"charges": "0/-1", "above_valence_band_eV": 4.58, "below_conduction_band_eV": 1.41}, {"charges": "-1/-2", "above_valence_band_eV": 5.89, "below_conduction_band_eV": 0.09}], "capture_of_a_carrier": {"charge_before": 2, "captures": "hole", "zero_phonon_line_eV": 3.03, "relaxation_energy_eV": 1.43, "mean_phonon_energy_meV": 88, "huang_rhys_factor": 16.3, "classical_barrier_to_nonradiative_capture_eV": 0.44, "emission_peak_if_radiative_eV": 1.6, "emission_width_at_300_K_eV": 0.86}}}}, "agreement": "The functionals r²SCAN, HSE06 and DD-RSH-CAM agree that this defect can turn positive (a donor level) or negative (an acceptor level), but not on its charges: in r²SCAN and HSE06 it is stable at a charge of +3, +2, +1, 0 and −1; in DD-RSH-CAM at +3, +2, +1, 0, −1 and −2. A level counts here however deep it is, and needn't dope the crystal. Of the levels that can be compared, (+3/+2) differs most: r²SCAN, HSE06 and DD-RSH-CAM put it 45%, 46% and 51% of the way up their gaps, and differ by 6% of the gap. These results aren't independent: the hybrids start from r²SCAN's structures and spins, or from each other's, and try no other charge, and r²SCAN takes HSE06's band edges.", "formation_energy_from_the_elements_in_mid_gap": {"about": "The guest comes from its element at 0 K, and any atom that it replaces returns to its own, so no compound limits their chemical potentials. The Fermi level is in the middle of HSE06's gap, and each method has its own lowest charge there. The elements have r²SCAN's structures and magnetic orders in each method, but for weak moments and moves worth under 0.05 eV, and any change that r²SCAN found in a larger supercell is added in each. Unless it's noted otherwise, the r²SCAN and rev-vdW-DF2 values are VASP's, shifted by our DFT code's difference from it on single points in r²SCAN. The HSE06 value comes from the same code and supercells as its levels, with no dispersion forces. The rev-vdW-DF2 value comes from single points in VASP on r²SCAN's structures and spins, at each charge within 0.5 eV of the lowest in r²SCAN. HSE06's and rev-vdW-DF2's formation energies haven't been checked against measurements.", "r²SCAN": {"program": "VASP, shifted towards our DFT code", "charge": 2, "energy_eV": 4.87}, "HSE06": {"program": "our DFT code", "charge": 2, "energy_eV": 4.92, "by_charge_with_fermi_level_at_valence_band_top_eV": {"+3": -2.71, "+2": -0.3, "+1": 2.51, "0": 6.13, "−1": 10.06}}, "rev-vdW-DF2": {"program": "VASP, shifted towards our DFT code", "charge": 2, "energy_eV": 4.99}, "agreement": {"on_the_sign": "they agree", "spread_eV": 0.12, "spread_as_percent_of_the_mean_size": 2}}, "explaining_quantities": {"about": "These are for the first supercell, and the charges that came out stable, except those whose energy is only an estimate. Each functional relaxes from the last one's structure, and stops once it's predicted to gain under 8 meV more (16 in r²SCAN, after its first step), so distances may be a few hundredths of an Å off its own minimum, or still the last one's. One k-point can split bonds that should be equal, by as much as 6% for a soft centre in a narrow gap, and so a splitting of that size doesn't show a real distortion. A guest's move off its site may be false too. Orbitals are Kohn–Sham ones at the supercell's one k-point, which misses the band edges, and count from that functional's own valence-band top with no correction for the cell's charge, so they aren't transition levels. The nearest atoms needn't all be bonded.", "host_band_edges_on_r²SCAN's_structure_with_the_mean_potentials_aligned": {"r²SCAN": {"valence_band_top_eV": 0.0, "conduction_band_bottom_eV": 4.48}, "HSE06": {"valence_band_top_eV": -0.63, "conduction_band_bottom_eV": 4.59}}, "host_static_permittivity_in_r²SCAN_principal_values": [8.0, 8.0, 9.3], "r²SCAN": {"moments_and_shares": "within VASP's atomic spheres", "by_charge": {"+3": {"nearest_atoms_Å": {"N": [1.49, 1.49, 1.5], "Al": [2.18]}, "largest_move_of_a_host_atom_Å": 0.28, "the_cell's_moment_μB": 0, "highest_filled_orbital": {"eV": -0.4, "percent_on_the_guest": 0}, "lowest_empty_orbital": {"eV": 3.61, "percent_on_the_guest": 39}}, "+2": {"nearest_atoms_Å": {"N": [1.58, 1.58, 1.59], "Al": [2.24]}, "largest_move_of_a_host_atom_Å": 0.22, "the_cell's_moment_μB": 1, "moment_on_the_guest_μB": 0.31, "highest_filled_orbital": {"eV": 1.97, "percent_on_the_guest": 41}, "lowest_empty_orbital": {"eV": 3.9, "percent_on_the_guest": 38}}, "+1": {"nearest_atoms_Å": {"N": [1.66, 1.66, 1.67], "Al": [2.21]}, "largest_move_of_a_host_atom_Å": 0.18, "the_cell's_moment_μB": 0, "highest_filled_orbital": {"eV": 2.14, "percent_on_the_guest": 39}, "lowest_empty_orbital": {"eV": 4.89, "percent_on_the_guest": 9}}, "0": {"nearest_atoms_Å": {"N": [1.33], "Al": [2.01, 2.4], "Ga": [2.03]}, "largest_move_of_a_host_atom_Å": 0.98, "the_cell's_moment_μB": 1, "moment_on_the_guest_μB": 0.18, "highest_filled_orbital": {"eV": 2.37, "percent_on_the_guest": 25}, "lowest_empty_orbital": {"eV": 3.56, "percent_on_the_guest": 24}}, "-1": {"nearest_atoms_Å": {"N": [1.39], "Ga": [1.94], "Al": [2.0, 2.34]}, "largest_move_of_a_host_atom_Å": 1.13, "the_cell's_moment_μB": 0, "highest_filled_orbital": {"eV": 2.95, "percent_on_the_guest": 24}, "lowest_empty_orbital": {"eV": 4.22, "percent_on_the_guest": 37}}}}, "HSE06": {"moments_and_shares": "Hirshfeld's and Voronoi's, in our DFT code", "by_charge": {"+3": {"nearest_atoms_Å": {"N": [1.48, 1.48, 1.49], "Al": [2.18]}, "largest_move_of_a_host_atom_Å": 0.29, "the_cell's_moment_μB": 0, "highest_filled_orbital": {"eV": -0.43, "percent_on_the_guest": 0}, "lowest_empty_orbital": {"eV": 4.48, "percent_on_the_guest": 30}}, "+2": {"nearest_atoms_Å": {"N": [1.58, 1.58, 1.59], "Al": [2.24]}, "largest_move_of_a_host_atom_Å": 0.23, "the_cell's_moment_μB": 1, "moment_on_the_guest_μB": 0.33, "highest_filled_orbital": {"eV": 2.2, "percent_on_the_guest": 36}, "lowest_empty_orbital": {"eV": 4.53, "percent_on_the_guest": 33}}, "+1": {"nearest_atoms_Å": {"N": [1.66, 1.66, 1.67], "Al": [2.21]}, "largest_move_of_a_host_atom_Å": 0.19, "the_cell's_moment_μB": 0, "highest_filled_orbital": {"eV": 2.29, "percent_on_the_guest": 34}, "lowest_empty_orbital": {"eV": 5.72, "percent_on_the_guest": 6}}, "0": {"nearest_atoms_Å": {"N": [1.33], "Al": [2.02, 2.41], "Ga": [2.05]}, "largest_move_of_a_host_atom_Å": 0.98, "the_cell's_moment_μB": 1, "moment_on_the_guest_μB": 0.25, "highest_filled_orbital": {"eV": 2.54, "percent_on_the_guest": 30}, "lowest_empty_orbital": {"eV": 4.45, "percent_on_the_guest": 28}}, "-1": {"nearest_atoms_Å": {"N": [1.39], "Ga": [1.96], "Al": [2.01, 2.35]}, "largest_move_of_a_host_atom_Å": 1.12, "the_cell's_moment_μB": 0, "highest_filled_orbital": {"eV": 3.03, "percent_on_the_guest": 29}, "lowest_empty_orbital": {"eV": 5.07, "percent_on_the_guest": 37}}}}, "DD-RSH-CAM": {"moments_and_shares": "Hirshfeld's and Voronoi's, in our DFT code", "by_charge": {"+3": {"nearest_atoms_Å": {"N": [1.47, 1.48, 1.48], "Al": [2.18]}, "largest_move_of_a_host_atom_Å": 0.29, "the_cell's_moment_μB": 0, "highest_filled_orbital": {"eV": -0.45, "percent_on_the_guest": 0}, "lowest_empty_orbital": {"eV": 5.5, "percent_on_the_guest": 28}}, "+2": {"nearest_atoms_Å": {"N": [1.57, 1.57, 1.58], "Al": [2.24]}, "largest_move_of_a_host_atom_Å": 0.23, "the_cell's_moment_μB": 1, "moment_on_the_guest_μB": 0.33, "highest_filled_orbital": {"eV": 2.38, "percent_on_the_guest": 36}, "lowest_empty_orbital": {"eV": 5.58, "percent_on_the_guest": 31}}, "+1": {"nearest_atoms_Å": {"N": [1.66, 1.66, 1.67], "Al": [2.21]}, "largest_move_of_a_host_atom_Å": 0.19, "the_cell's_moment_μB": 0, "highest_filled_orbital": {"eV": 2.47, "percent_on_the_guest": 34}, "lowest_empty_orbital": {"eV": 6.64, "percent_on_the_guest": 5}}, "0": {"nearest_atoms_Å": {"N": [1.33], "Al": [2.02, 2.4], "Ga": [2.06]}, "largest_move_of_a_host_atom_Å": 0.97, "the_cell's_moment_μB": 1, "moment_on_the_guest_μB": 0.25, "highest_filled_orbital": {"eV": 2.67, "percent_on_the_guest": 31}, "lowest_empty_orbital": {"eV": 5.49, "percent_on_the_guest": 28}}, "-1": {"nearest_atoms_Å": {"N": [1.39], "Ga": [1.96], "Al": [2.02, 2.35]}, "largest_move_of_a_host_atom_Å": 1.12, "the_cell's_moment_μB": 0, "highest_filled_orbital": {"eV": 3.24, "percent_on_the_guest": 30}, "lowest_empty_orbital": {"eV": 6.03, "percent_on_the_guest": 36}}, "-2": {"nearest_atoms_Å": {"N": [1.45], "Al": [1.95, 2.15], "Ga": [1.99]}, "largest_move_of_a_host_atom_Å": 1.4, "the_cell's_moment_μB": 1, "moment_on_the_guest_μB": 0.27, "highest_filled_orbital": {"eV": 3.41, "percent_on_the_guest": 34}, "lowest_empty_orbital": {"eV": 5.95, "percent_on_the_guest": 28}}}}}, "structure": {"host": {"relaxed_in": "r²SCAN", "relaxed_by": "our DFT code", "cell": {"a": 10.019, "b": 6.231, "c": 7.364, "beta": 132.87}, "sites": [["Ga", "2a", 0, 0, 0], ["Al", "2a", 0.0854, 0, 0.6667], ["Al", "2a", 0.5012, 0, 0.0005], ["Al", "2a", 0.5827, 0, 0.666], ["Al", "4b", 0.2511, 0.2502, 0.5008], ["Al", "4b", 0.3348, 0.2494, 0.1681], ["N", "2a", 0.3109, 0, 0.0007], ["N", "2a", 0.3929, 0, 0.6667], ["N", "2a", 0.8052, 0, 1], ["N", "2a", 0.8928, 0, 0.6602], ["N", "4b", 0.0613, 0.2506, 0.5008], ["N", "4b", 0.1471, 0.2548, 0.1709]], "starting_structure": "an ordered model of a disordered alloy, made by putting other elements into a structure from the Materials Project or the Crystallography Open Database and relaxing it with the learned potential PET-OMat"}, "defect_in_r²SCAN": {"supercell_vectors_Å": [[-5.009, -6.231, -5.396], [5.009, -6.231, 5.396], [-5.01, -6.231, 5.398]], "the_16_nearest_atoms_from_the_guest_by_charge_Å": {"+3": [["N", -0.11, -1.29, -0.74], ["N", -0.11, 1.29, -0.74], ["N", -0.1, 0.0, 1.5], ["Al", -0.88, -1.72, 1.01], ["Al", -0.88, 0.01, -2.0], ["Al", -0.87, 1.73, 1.01], ["Al", 1.88, -1.56, -0.88], ["Al", 1.88, 1.56, -0.88], ["Al", 1.89, 0.0, 1.81], ["N", 2.31, 0.0, -1.8], ["N", 2.38, -1.57, 0.93], ["N", 2.38, 1.58, 0.93], ["N", -2.7, 0.0, -1.81], ["N", -2.7, -1.57, 0.92], ["N", -2.7, 1.57, 0.92], ["N", -0.15, -3.16, 1.83]], "+2": [["N", -0.35, -1.34, -0.77], ["N", -0.35, 1.34, -0.77], ["N", -0.34, 0.0, 1.55], ["Al", -1.1, -1.69, 0.98], ["Al", -1.1, 1.69, 0.98], ["Al", -1.09, 0.0, -1.96], ["Al", 1.62, -1.52, -0.87], ["Al", 1.62, 1.52, -0.87], ["Al", 1.63, 0.0, 1.76], ["N", 2.12, 0.0, -1.84], ["N", 2.18, 1.6, 0.93], ["N", 2.18, -1.6, 0.93], ["N", -2.93, 0.0, -1.81], ["N", -2.93, -1.57, 0.92], ["N", -2.93, 1.57, 0.92], ["N", -0.38, -3.15, 1.81]], "+1": [["N", -0.52, 0.0, 1.58], ["N", -0.52, 1.37, -0.79], ["N", -0.52, -1.38, -0.79], ["Al", 1.48, 0.0, 1.64], ["Al", 1.47, 1.43, -0.83], ["Al", 1.46, -1.44, -0.83], ["Al", -1.23, 1.67, 0.96], ["Al", -1.23, -1.67, 0.96], ["Al", -1.22, 0.0, -1.94], ["N", 2.03, 0.0, -1.91], ["N", 2.09, 1.64, 0.94], ["N", 2.09, -1.65, 0.94], ["N", -3.07, 0.0, -1.82], ["N", -3.07, 1.58, 0.92], ["N", -3.07, -1.58, 0.92], ["N", -0.52, 3.14, 1.8]], "0": [["N", -1.15, 0.59, 0.33], ["Al", 2.0, 0.18, 0.1], ["Ga", -0.89, -1.56, -0.95], ["Al", -1.04, 0.28, 2.15], ["Al", -1.04, 2.0, -0.87], ["N", 2.39, -1.4, -0.84], ["N", 2.28, 1.79, -0.82], ["N", -0.23, -3.0, 0.12], ["N", 2.36, 0.22, 1.94], ["N", -0.21, -1.38, -2.73], ["N", -0.28, -1.31, 2.8], ["N", -0.28, 1.78, -2.58], ["Al", -3.16, 0.27, 0.13], ["N", -2.82, -1.38, -0.83], ["Al", 1.67, -2.88, 0.09], ["N", -0.22, 1.8, 2.82]], "-1": [["N", -1.15, 0.69, 0.38], ["Ga", -0.74, -1.52, -0.96], ["Al", 1.99, 0.22, 0.13], ["Al", -0.92, 0.31, 2.13], ["Al", -0.93, 2.0, -0.86], ["N", 2.47, -1.36, -0.84], ["N", -0.12, -3.03, 0.12], ["Al", -3.02, 0.28, 0.12], ["N", -0.17, -1.3, 2.79], ["N", 2.39, 1.8, -0.82], ["N", -0.1, -1.4, -2.79], ["N", -0.18, 1.78, -2.58], ["N", -2.72, -1.37, -0.85], ["N", 2.49, 0.23, 1.95], ["Al", 1.76, -2.85, 0.08], ["N", -0.1, 1.82, 2.83]]}}}, "notes": {"on all the methods": ["Charges from +3 to −3 were calculated, in a supercell of 64 atoms whose images lie 9.6 Å apart. There, at one mean-value k-point, away from Γ, VASP relaxed 205 defect structures with PBEsol, and then, with r²SCAN, the best at each charge that the defect held. A relaxation stops, often at its first step in the second functional, once it is predicted to gain under 4 meV more in the first or 8 meV in the second (16 after its first step), and that gain is counted. One that runs out of steps may have up to 50 meV left. The size correction (after Kumagai and Oba) uses a static permittivity of 8.0 to 9.3 by axis. Of the structures in PBEsol, 84 began from random places, at charges of +3, +2, +1, 0, −1, −2 and −3. Where PBEsol left other forms near the best there, the lowest few were relaxed in r²SCAN too. Last, five in PBEsol began from the best structure of a nearby charge. That stage, with its finds carried to nearby charges, lowered the first supercell's own state by 0.06 eV at 0 and 0.10 eV at −1. Since the first supercell's size can decide between close structures, one more of them, at a charge of −2, was relaxed in r²SCAN in a larger one too. No clearly lower state came of that.", "Only its likeliest places and some random ones were calculated, so a lower one may have been missed.", "A guest that takes a host atom's site, and leaves that atom between the others, can count as this defect too, but the search often misses such forms. The values aren't compared with those of the two as separate defects, which may cost less.", "Only the nearest neighbours are listed, so longer bonds may be left out.", "Every value leaves out spin–orbit coupling, which in r²SCAN hardly changes the host's gap.", "The host was relaxed with its symmetry kept. On a coarser k-mesh that both codes took, VASP's gap with the supercell's PAW files differs from our DFT code's in HSE06 by −0.008 eV (−0.2%), and in DD-RSH-CAM by −0.045 eV (−0.7%). The conduction-band bottom is set by our DFT code's gap, so depths below it from VASP's cells would change by as much against VASP's own.", "DD-RSH-CAM's share of exact exchange comes from the electronic permittivity in r²SCAN, and wasn't made self-consistent. Fitted to the screening in the random-phase approximation on r²SCAN's bands, its inverse range is 1.44 Å⁻¹.", "The search can still miss a lower structure. In 91 settled defects of a random sample, twelve further random starting structures at each charge that they held lowered the least energy at some Fermi level by over 0.1 eV in 11, in r²SCAN's first supercell. The median of those falls was 0.4 eV (17% of the gap), and the largest 1.9 eV. Counting unstable charges too, 27 of 424 states fell by over 0.1 eV. This record's values include no such further random structures.", "At a charge of 0 and −1, the stage with random starts replaced the search's earlier state, for a gain of under 0.5 eV. That earlier state didn't go on to any larger supercell or hybrid, where it could be the lower. ", "To scale any error here, 0.1 eV is 1.9% of this crystal's gap in HSE06. The tests and other runs of ours that the methods' notes cite mostly used earlier builds of the programs."], "on r²SCAN": ["Aligned by the mean electrostatic potential, HSE06's valence-band top lies 0.63 eV below r²SCAN's, and its conduction-band bottom 0.11 eV above r²SCAN's, whose gap is 4.48 eV with the supercell's settings. Unless it is said below, a deep level stays put while those edges move, so its depth changes by that edge's shift.", "With r²SCAN, VASP also relaxed the states that are stable or nearly so in a larger supercell, of 128 atoms whose images lie 11.8 Å apart, and corrected them likewise. That changed their energies by −0.12 eV at +3, −0.05 eV at +2, +0.02 eV at +1, +0.06 eV at 0, +0.09 eV at −1, +0.40 eV at −2 and +0.70 eV at −3. The results include those changes, while the structures and the relaxation that follows a capture are the first cell's. Any other charge takes the change of the nearest one that was repeated. Counting from the valence-band top, the first cell alone gave (+3/+2) at 2.26 eV; (+2/+1) at 2.86 eV; (+1/0) at 3.48 eV; (0/−1) at 4.05 eV; (−1/−2) at 4.99 eV.", "At a charge of +3, it has 3 N at 1.49 Å. At a charge of +2, with one unpaired electron and 55% of the atoms' spin on one B, it has 3 N at 1.58 Å. At a charge of +1, it has 3 N at 1.67 Å. At a charge of 0, with one unpaired electron and 72% of the atoms' spin on one B, one Ga and one N, it has 1 N at 1.33 Å, and one N atom has moved 1.0 Å away from it. At a charge of −1, it has 1 N at 1.39 Å, and one N atom has moved 1.1 Å away from it.", "At a charge of −3 it or the atoms near it can rearrange, but the best such structure that was found misses being stable by 0.64 eV where it comes nearest: it has 1 N at 1.51 Å, and one N atom has moved 1.5 Å away from it.", "These energies put the crystal 2 meV per atom above its competing phases of other formulas, which is within the functional's error, so it is taken as level with them, which narrows the chemical potentials' range or fixes them. From its element at 0 K, whatever else that would form, it costs 1.45 eV less.", "At a charge of +3 the defect can capture an electron from the conduction-band bottom, which frees 2.90 eV. The atoms then move, by 1.4 amu^½ Å in mass-weighted distance, and give 1.06 eV to phonons, so the emission peaks at 1.84 eV. Of that relaxation, 0.22 eV is the correction for the cell's size, mostly for the ions' polarisation beyond it. The motion and its forces are only those within the cell. By the forces that set off that motion, the phonons' mean energy is 71 meV, and so the Huang–Rhys factor is 15. That makes the band 0.65 eV wide at half its height in the cold, and 0.69 eV at 300 K. The two states' parabolas cross 0.80 eV up, which is the classical barrier to capture without light. Any error in HSE06's gap passes into these energies. Stiff modes rule the phonons' mean energy, so the Huang–Rhys factor is a lower bound. In our tests of an earlier version of this method in GaN, emission peaks were 0.15 to 0.9 eV too low, or 4 to 26% of its gap.", "N₂ is taken as no richer than at 1000 K and 1 bar, and all else is at 0 K. With the Fermi level less than 0.41 eV above the valence-band top its energy is below zero, so it would form until it had pushed the Fermi level back.", "The size correction reaches 2.6 eV in the first supercell, so the energy at a charge of +3 and −3 is less sure. HSE06 often makes so wide a gap too narrow, by a few tenths of an eV or, in the widest, by over 2 eV, so levels may lie further from one edge or both than is given, and one just inside the true gap may be missed. The edges' error also passes into the formation energies of charged states, and of those with a shallow or localised carrier.", "The chemical potentials rest on energies at 0 K in r²SCAN, by our DFT code, of the elements, the host and any competing phases, each relaxed within its symmetry and searched for lower magnetic states in small cells. Those phases were picked from lists of known and predicted crystals by earlier calculations and learned potentials' estimates, so one may have been missed. Unmeasured cells that seem to be only the host with a little of the guest weren't counted."], "on HSE06": ["Our DFT code then relaxed the perfect cell and eight of the defect's structures in HSE06, on the same lattice. The perfect cell's atoms moved by up to 0.01 Å, which gained 0.01 eV, and the defect's structures were given the same moves beforehand. The valence-band top and the gap of 5.23 eV are HSE06's by our DFT code for the crystal's own cell, whose atoms were relaxed likewise, but on a k-mesh and with its symmetry kept. That hardly changed the gap.", "At each structure's end our DFT code searched for a lower electronic state, with the net spin free. The atoms were held in that search, so it can miss a state that is lower only once they have moved. For the states that count it found none more than 0.03 eV lower.", "With r²SCAN, VASP also relaxed the states that are stable or nearly so in a larger supercell, of 128 atoms whose images lie 11.8 Å apart, and corrected them likewise. That changed their energies by −0.12 eV at +3, −0.05 eV at +2, +0.02 eV at +1, +0.06 eV at 0, +0.09 eV at −1, +0.40 eV at −2 and +0.70 eV at −3. HSE06 wasn't run in that cell, and its energies at those charges are given the same changes. Any other charge takes the change of the nearest one that was repeated.", "As the Fermi level rises through the gap, the defect's charge goes from +3 to +2, then +1, then 0, then −1. (+3/+2) lies 2.41 eV above the valence-band top and 2.82 eV below the conduction-band bottom. (+2/+1) lies 2.81 eV above the valence-band top and 2.42 eV below the conduction-band bottom. (+1/0) lies 3.62 eV above the valence-band top and 1.61 eV below the conduction-band bottom. (0/−1) lies 3.93 eV above the valence-band top and 1.30 eV below the conduction-band bottom.", "Counting from the valence-band top, the study from r²SCAN's energies, in the same gap, has (+3/+2) at 2.33 eV; (+2/+1) at 2.93 eV; (+1/0) at 3.53 eV; (0/−1) at 4.08 eV.", "At a charge of +3, it has 3 N at 1.48 Å. At a charge of +2, with one unpaired electron and 33% of the atoms' spin on one B, it has 3 N at 1.58 Å. At a charge of +1, it has 3 N at 1.66 Å. At a charge of 0, with one unpaired electron and 62% of the atoms' spin on one B, one N and one Ga, it has 1 N at 1.33 Å, and one N atom has moved 1.0 Å away from it. At a charge of −1, it has 1 N at 1.39 Å, and one N atom has moved 1.1 Å away from it.", "At a charge of −3 it can rearrange, but the best such structure that was found misses being stable by 0.44 eV where it comes nearest: it has 1 N at 1.51 Å, and one N atom has moved 1.5 Å away from it.", "The defect's own relaxation in HSE06 gained 0.03 eV at +3, 0.02 eV at +2, 0.01 eV at +1, 0.01 eV at 0, 0.01 eV at −1, 0.01 eV at −2 and 0.01 eV at −3.", "At a charge of +1 the defect can capture a hole from the valence-band top, which frees 2.81 eV. The atoms then move, by 1.3 amu^½ Å in mass-weighted distance, and give 1.25 eV to phonons, so the emission peaks at 1.56 eV. Of that relaxation, 0.28 eV is the correction for the cell's size, mostly for the ions' polarisation beyond it. The motion and its forces are only those within the cell. By the forces that set off that motion, the phonons' mean energy is 89 meV, and so the Huang–Rhys factor is 14. That makes the band 0.79 eV wide at half its height in the cold, and 0.81 eV at 300 K. The two states' parabolas cross 0.48 eV up, which is the classical barrier to capture without light. Any error in HSE06's gap passes into these energies. Stiff modes rule the phonons' mean energy, so the Huang–Rhys factor is a lower bound. This hybrid's light, as it's calculated here, wasn't checked against measurement.", "HSE06 often makes so wide a gap too narrow, by a few tenths of an eV or, in the widest, by over 2 eV, so levels may lie further from one edge or both than is given, and one just inside the true gap may be missed."], "on DD-RSH-CAM": ["Our DFT code then relaxed the perfect cell and eight of the defect's structures in DD-RSH-CAM, on the same lattice. The perfect cell's atoms moved by up to 0.01 Å, which gained 0.00 eV, and the defect's structures were given the same moves beforehand. The valence-band top and the gap of 5.99 eV are DD-RSH-CAM's by our DFT code for the crystal's own cell, whose atoms were relaxed likewise, but on a k-mesh and with its symmetry kept. That hardly changed the gap. DD-RSH-CAM's share of exact exchange falls from 100% at short range to 23% at long range, which is the inverse of the crystal's electronic permittivity, and is half way between at 0.3 Å.", "At each structure's end our DFT code searched for a lower electronic state, with the net spin free. The atoms were held in that search, so it can miss a state that is lower only once they have moved. For the states that count it found none more than 0.03 eV lower.", "With r²SCAN, VASP also relaxed the states that are stable or nearly so in a larger supercell, of 128 atoms whose images lie 11.8 Å apart, and corrected them likewise. That changed their energies by −0.12 eV at +3, −0.05 eV at +2, +0.02 eV at +1, +0.06 eV at 0, +0.09 eV at −1, +0.40 eV at −2 and +0.70 eV at −3. DD-RSH-CAM wasn't run in that cell, and its energies at those charges are given the same changes. Any other charge takes the change of the nearest one that was repeated.", "As the Fermi level rises through the gap, the defect's charge goes from +3 to +2, then +1, then 0, then −1, then −2. (+3/+2) lies 3.03 eV above the valence-band top and 2.96 eV below the conduction-band bottom. (+2/+1) lies 3.43 eV above the valence-band top and 2.55 eV below the conduction-band bottom. (+1/0) lies 4.16 eV above the valence-band top and 1.82 eV below the conduction-band bottom. (0/−1) lies 4.58 eV above the valence-band top and 1.41 eV below the conduction-band bottom. (−1/−2) lies 5.89 eV above the valence-band top and 0.09 eV below the conduction-band bottom.", "Counting from the valence-band top, the study from r²SCAN's energies, in HSE06's gap of 5.2 eV, has (+3/+2) at 2.33 eV; (+2/+1) at 2.93 eV; (+1/0) at 3.53 eV; (0/−1) at 4.08 eV. That puts (+3/+2) 2.90 eV, (+2/+1) 2.30 eV, (+1/0) 1.70 eV and (0/−1) 1.15 eV below HSE06's conduction-band bottom.", "At a charge of +3, it has 3 N at 1.48 Å. At a charge of +2, with one unpaired electron and 33% of the atoms' spin on one B, it has 3 N at 1.57 Å. At a charge of +1, it has 3 N at 1.66 Å. At a charge of 0, with one unpaired electron and 63% of the atoms' spin on one B, one N and one Ga, it has 1 N at 1.33 Å, and one N atom has moved 1.0 Å away from it. At a charge of −1, it has 1 N at 1.39 Å, and one N atom has moved 1.1 Å away from it.", "At a charge of −3 it can rearrange, but the best such structure that was found misses being stable by 0.25 eV where it comes nearest: it has 1 N at 1.50 Å, and one N atom has moved 1.5 Å away from it.", "The defect's own relaxation in DD-RSH-CAM gained 0.04 eV at +3, 0.02 eV at +2, 0.02 eV at +1, 0.02 eV at 0, 0.02 eV at −1, 0.02 eV at −2 and 0.03 eV at −3.", "At a charge of +2 the defect can capture a hole from the valence-band top, which frees 3.03 eV. The atoms then move, by 1.5 amu^½ Å in mass-weighted distance, and give 1.43 eV to phonons, so the emission peaks at 1.60 eV. Of that relaxation, 0.30 eV is the correction for the cell's size, mostly for the ions' polarisation beyond it. The motion and its forces are only those within the cell. By the forces that set off that motion, the phonons' mean energy is 88 meV, and so the Huang–Rhys factor is 16. That makes the band 0.84 eV wide at half its height in the cold, and 0.86 eV at 300 K. The two states' parabolas cross 0.44 eV up, which is the classical barrier to capture without light. Any error in DD-RSH-CAM's gap passes into these energies. Stiff modes rule the phonons' mean energy, so the Huang–Rhys factor is a lower bound. This hybrid's light, as it's calculated here, wasn't checked against measurement.", "That near the conduction-band bottom, and at so high a charge, (−1/−2) may not lie in the gap at all, given the error of the correction for the cell's size."]}, "run_times": ["HSE06 single point, with a search for lower states, in our DFT code, 2 runs (64 to 65 atoms): 145 s each on 8 vCPUs (Intel Xeon).", "HSE06 relaxation, with a search for lower states, in our DFT code, 9 runs (64 to 65 atoms): 83 to 1,490 s each on 8 vCPUs (AMD EPYC, Intel Xeon).", "HSE06 band edges of the host in our DFT code (16 atoms): 16 s on 16 vCPUs (AMD EPYC).", "HSE06 relaxation of the host's own cell in our DFT code (16 atoms): 155 s on 8 vCPUs (Intel Xeon).", "HSE06 band edges of the host in our DFT code (16 atoms): 84 s on 8 vCPUs (Intel Xeon).", "DD-RSH-CAM single point, with a search for lower states, in our DFT code, 2 runs (64 to 65 atoms): 86 to 205 s each on 8 vCPUs (Intel Xeon).", "DD-RSH-CAM relaxation, with a search for lower states, in our DFT code, 9 runs (64 to 65 atoms): 110 to 1,646 s each on 8 vCPUs (AMD EPYC, Intel Xeon).", "DD-RSH-CAM band edges of the host in our DFT code (16 atoms): 28 s on 16 vCPUs (AMD EPYC).", "DD-RSH-CAM relaxation of the host's own cell in our DFT code (16 atoms): 94 s on 8 vCPUs (AMD EPYC).", "DD-RSH-CAM band edges of the host in our DFT code (16 atoms): 79 s on 8 vCPUs (AMD EPYC).", "HSE06 single point of a reference in our DFT code (12 atoms): 19 s on 8 vCPUs (AMD EPYC).", "r²SCAN single point, with a search for lower states, in our DFT code, 6 runs (64 to 65 atoms): 41 to 119 s each on 8 vCPUs (AMD EPYC, Intel Xeon).", "r²SCAN single point of a reference in our DFT code (12 atoms): 3 s on 8 vCPUs (AMD EPYC).", "G₀W₀ of the host in our DFT code (16 atoms): 24 s on 16 vCPUs (AMD EPYC).", "G₀W₀ of a doped supercell in our DFT code, 3 runs (65 atoms): 40 to 187 s each on 16 vCPUs (Intel Xeon)."]}